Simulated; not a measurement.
{"formula": "CaCoTeO6", "space_group": "Cc", "property": "relaxed structure and formation energy", "method": {"name": "r²SCAN+U (U = 2.3 eV on Co)", "program": "dft", "known_error": "On oxides and halides with a U in our tests, it missed measured formation enthalpies by 0.03 eV per atom and volumes by 1% on average. Its competing phases and elements may have used any of our builds. Put on one zero, their energies agreed within 0.13 meV per atom in nine of ten, but about one magnetic run in fifty ended in another state."}, "notes": ["A learned potential took the relaxation's first steps, and DFT finished it. No distortion of lower symmetry was looked for, except any that an order of spins or orbitals brings, so the crystal may be unstable against one.", "The values with spin–orbit coupling rest on a further run, with no atom moved and the spins started along c. All the others leave it out.", "The hull is built from a list of measured and predicted phases of these elements, in the same method. Most of those were relaxed by a learned potential and then loosely by DFT, which in a few left the potential's cell as it was.", "The energies of the metals with a U, and of O₂, F₂ and Cl₂, each have a shift that is fitted to measured formation enthalpies.", "A label such as O1 counts that element's sites, in the structure's order.", "The crystal's structure is within 0.1 Å of space group P-31c.", "The formation energy is relative to fcc Ca, Co's fitted energy, trigonal Te and O₂'s fitted energy.", "Our list of phases has no other structure of this formula, so none was compared.", "In our tests on oxides, the gap in r²SCAN with a U missed measured ones by 0.5 eV on average, and was about as often too wide as too narrow.", "r²SCAN+U can choose the wrong magnetic order, or give one to a crystal that really has none.", "With a U, an order of the d orbitals can distort a crystal far more than it really does."], "caution": "Some of these results are doubtful; see the notes after them.", "structure": {"cell": {"a": 4.982, "b": 8.687, "c": 10.159, "beta": 90.33}, "sites": [["Ca", "4a", 0, 0.0019, 0], ["Co", "4a", 0.0031, 0.3351, 0.75], ["Te", "4a", 0.4964, 0.1656, 0.75], ["O", "4a", 0.1223, 0.4924, 0.6456], ["O", "4a", 0.1791, 0.1863, 0.6444], ["O", "4a", 0.187, 0.1859, 0.1463], ["O", "4a", 0.3012, 0.3158, 0.8546], ["O", "4a", 0.3172, 0.3121, 0.3536], ["O", "4a", 0.3703, 0.0018, 0.3558]], "relaxed_in": "r²SCAN+U (U = 2.3 eV on Co)", "before_relaxation": {"source": "a calculated one from the Alexandria database", "space_group": "P-31c", "cell": {"a": 5.049, "c": 10.289}, "sites": [["Ca", "2b", 0, 0, 0], ["Co", "2c", "1/3", "2/3", 0.25], ["Te", "2d", "2/3", "1/3", 0.25], ["O", "12i", 0.0091, 0.3782, 0.1451]]}}, "values": {"formation_energy_eV_per_atom": -1.707, "energy_above_hull_meV_per_atom": 7, "band_gap_eV": 1.7, "gap_is_direct": false, "least_direct_gap_eV": 1.73, "density_g_per_cm3": 4.87, "volume_Å3_per_atom": 12.21, "magnetic_order": "ferromagnetic", "kind_of_order_is_decided_in_this_method": false, "net_moment_μB_per_formula_unit": 1.0, "formation_energy_with_spin_orbit_eV_per_atom": -1.7, "band_gap_with_spin_orbit_eV": 1.69, "dimensions_of_bonding": 3, "is_polar": false, "nearest_neighbours_Å": {"Co–O": 1.83, "Te–O": 1.91, "Ca–O": 2.36}, "neighbours": {"Ca": "6 O (1 at 2.36, 3 at 2.37 and 2 at 2.40 Å) [CaO₆ octahedron, angles 85 to 95°]", "Co": "6 O (2 at 1.83 and 4 at 1.90 Å) [CoO₆ octahedron, angles 81 to 98°]", "Te": "6 O (1 at 1.91, 3 at 1.92 and 2 at 1.95 Å) [TeO₆ octahedron, angles 80 to 96°]", "O1, O2, O3, O4, O5 and O6": "1 Co at 1.83 to 1.90 Å, 1 Te at 1.91 to 1.95 Å (Co–O–Te 97 to 100°) and 1 Ca at 2.36 to 2.40 Å"}, "shortest_distances_of_other_pairs_Å": {"Ca–Co": 3.82}, "lowest_mixture_of_other_formulas": [{"formula": "CaTeO4", "space_group": "Pbcn", "share_of_atoms": 0.667, "formation_energy_eV_per_atom": -2.062, "structure_is_from": "the Materials Project"}, {"formula": "Co3O4", "space_group": "Fd-3m", "share_of_atoms": 0.259, "formation_energy_eV_per_atom": -1.309, "structure_is_from": "the Materials Project"}, {"formula": "O2", "share_of_atoms": 0.074}], "energy_above_that_mixture_meV_per_atom": 7}, "notes_on_the_results": {"notes": ["The lowest orders that were compared lie within 1 meV per magnetic atom of each other, so in this method the crystal would order only below about 10 K, if at all, unless other pairs of spins couple more strongly.", "The crystal's relaxation began in space group P-31c with 18 atoms in the primitive cell, and didn't keep that symmetry.", "Through its 6 O, Ca shares corners with 6 Co and 6 Te. Through its 6 O, Co shares edges with 3 Te, and corners with 6 Ca. Through its 6 O, Te shares edges with 3 Co, and corners with 6 Ca.", "The magnetic order is undecided, since the lowest states are too close to rank with confidence.", "The gap depends on the order: in r²SCAN+U and on the same k-points, another state, with opposed spins and no net moment, has a gap that is 0.07 eV wider.", "Occupations of the d shells' natural orbitals, out of 1 for each spin, with U = 2.3 eV on Co: Co, majority 1.00 × 2, 0.99, 0.53, 0.50 and minority 0.99 × 2, 0.48, 0.35, 0.22.", "The electrons with a U may settle in several states, and this is the lowest that a search found in this cell. The orbitals with a U have less symmetry than the starting structure, and the atoms were free to follow.", "The band gap is indirect, from the zone-boundary point k = (0.5, 0.5, −0.5) to Γ. Both edges of the gap belong to the minority spin. The least direct gap within one spin lies at the zone-boundary point k = (0.5, 0.5, −0.5). Here k is in the reciprocal axes of the conventional cell."]}, "run_times": {"relaxation_and_ground_state": ["The learned potential PET-OMat, first guess at the structure, which DFT may not use (18 atoms): 12 s on 4 vCPUs (Intel Xeon).", "r²SCAN+U single point, 15 runs (18 atoms): from 12 s to 57 s (both of those: 48 k-points, spin-polarised) on 4 vCPUs (AMD EPYC), summing to 7.5 min.", "r²SCAN+U single point, 19 runs (spin-polarised, light settings): from 11 s (18 atoms, 80 k-points) to 61 s (72 atoms, 20 k-points) on 16 vCPUs (AMD EPYC), summing to 8.2 min.", "r²SCAN+U search for the lowest filling of the orbitals, 4 runs (18 atoms, 12 k-points, spin-polarised, light settings): 25 s to 5.2 min each on 4 vCPUs (AMD EPYC), summing to 13 min.", "r²SCAN+U relaxation, 9 runs (spin-polarised): from 30 s (18 atoms, 48 k-points, 6 steps) to 7.8 min (36 atoms, 54 k-points, 24 steps) on 16 vCPUs (AMD EPYC), summing to 15 min.", "r²SCAN+U single point with band energies, 2 runs (18 atoms, 180 k-points, spin-polarised): 26 s (bands at 12 k-points) and 40 s (bands at 76 k-points) on 16 vCPUs (AMD EPYC).", "r²SCAN+U single point with band energies (18 atoms, 30 k-points, bands at 16 k-points, spin-polarised): 35 s on 4 vCPUs (AMD EPYC).", "r²SCAN+U+SOC single point with band energies (18 atoms, 30 k-points, bands at 16 k-points): 28 s on 16 vCPUs (AMD EPYC).", "Together these used 7.9 vCPU-hours."]}}